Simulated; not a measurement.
{"formula": "MgV3O(PO4)3", "space_group": "P2_1", "property": "effective masses", "method": {"name": "r²SCAN+U without spin–orbit coupling or phonons, as the bare bands' conductivity masses, averaged over each edge's carriers at 300 K", "program": "The DFT code and BoltzTraP2 26.3.1"}, "notes": ["A carrier's mass is the harmonic mean over directions.", "The distance to the next band is the least at one k-point, among the states within 0.1 eV of the edge.", "A density-of-states mass is that of one band with both spins which would hold as many carriers.", "The moments are held in their order, which a real crystal may have lost at 300 K. Another order, even of nearly the same energy, can halve or double a heavy mass.", "Values are capped at 50 mₑ. A heavier mass is only rough, and the interpolation's noise can make it far too light.", "These masses can depend strongly on the U, and with the same U two codes differed by a quarter in one of our tests. Real carriers in such a crystal may hop as small polarons, which are left out.", "Coordinates of k are in the reciprocal axes of the conventional cell.", "The remaining notes are on the crystal's structure and ground state.", "In our tests on oxides, the gap in r²SCAN with a U missed measured ones by 0.5 eV on average, and was about as often too wide as too narrow.", "r²SCAN+U can choose the wrong magnetic order, or give one to a crystal that really has none.", "With a U, an order of the d orbitals can distort a crystal far more than it really does."], "caution": "Some of these results are doubtful; see the notes after them.", "structure": {"cell": {"a": 7.335, "b": 6.264, "c": 10.598, "beta": 100.33}, "sites": [["Mg", "2a", 0.1201, 0, 0.1444], ["V", "2a", 0.1371, 0.0008, 0.7993], ["V", "2a", 0.2726, 0.5031, 0.4465], ["V", "2a", 0.4994, 0.2529, 0.0006], ["P", "2a", 0.1924, 0.5024, 0.1222], ["P", "2a", 0.2234, 0.5014, 0.7694], ["P", "2a", 0.2768, 0.0025, 0.5185], ["O", "2a", 0.0036, 0.9974, 0.9607], ["O", "2a", 0.0968, 0.6873, 0.797], ["O", "2a", 0.098, 0.3154, 0.798], ["O", "2a", 0.1504, 0.5059, 0.258], ["O", "2a", 0.1544, 0.0024, 0.6207], ["O", "2a", 0.2315, 0.1988, 0.4317], ["O", "2a", 0.2315, 0.8073, 0.4309], ["O", "2a", 0.2773, 0.5021, 0.6399], ["O", "2a", 0.2894, 0.7138, 0.0998], ["O", "2a", 0.2923, 0.2913, 0.103], ["O", "2a", 0.3727, 0.0059, 0.9106], ["O", "2a", 0.3991, 0.5023, 0.8765], ["O", "2a", 0.4821, 0.0027, 0.5848]], "relaxed_in": "r²SCAN+U (U = 1 eV on V)", "starting_structure": "a calculated one from the Alexandria database"}, "values": {"electron_mass_mₑ": 8.5, "electron_masses_by_direction_mₑ": {"along b": 3.0, "along a": "over 50", "normal to the ab plane": "over 50"}, "electron_density_of_states_mass_mₑ": 5.7, "effective_density_of_conduction_states_at_300_K_per_cm3": 3.4e+20, "conduction_bottom_at": "zone-boundary point k = (0.5, 0, −0.5)", "distance_to_the_next_conduction_band_of_its_spin_eV": 0.25, "distance_to_the_conduction_bottom_of_the_other_spin_eV": 1.57, "hole_mass_mₑ": 13, "hole_masses_by_direction_mₑ": {"along b": 4.8, "at 4° from a": 46, "at 4° from the normal to the ab plane": "over 50"}, "hole_density_of_states_mass_mₑ": 6.3, "effective_density_of_valence_states_at_300_K_per_cm3": 4e+20, "valence_top_at": "zone-boundary point k = (0.5, 0, −0.5)", "distance_to_the_next_valence_band_of_its_spin_eV": 0.0, "distance_to_the_valence_top_of_the_other_spin_eV": 1.94}, "ground_state": {"method": "r²SCAN+U", "program": "dft", "energy_above_hull_meV_per_atom": 61, "magnetic_order": "ferromagnetic", "kind_of_order_is_decided_in_this_method": false}, "notes_on_the_results": {"notes": ["Electrons, whose edge lies at the zone-boundary point k = (0.5, 0, −0.5): 2.95 mₑ along b, 83 along a and over 6400 normal to the ab plane, with a harmonic mean of 8.55. Their density-of-states mass, that of one band with both spins which would hold as many carriers as all their valleys do, is 5.74 mₑ. At the edge's own wavevector, the next band of its spin lies 0.46 eV higher. Among the states within 0.1 eV of the edge, that vertical distance falls to about 0.25 eV. The other spin's edge lies about 1.57 eV higher.", "Holes, whose edge lies at the zone-boundary point k = (0.5, 0, −0.5): 4.77 mₑ along b, 46.0 at 4° from a and 130 at 4° from the normal to the ab plane, with a harmonic mean of 12.5. Their density-of-states mass, that of one band with both spins which would hold as many carriers as all their valleys do, is 6.34 mₑ. At the edge's own wavevector, the next band of its spin lies 0.07 eV lower. Among the states within 0.1 eV of the edge, that vertical distance falls to zero. The other spin's edge lies about 1.94 eV lower.", "HSE06 puts the conduction bottom at zone-boundary point k = (0.5, 0, 0), so the electrons' masses may differ from these.", "HSE06 puts the valence top at zone-boundary point k = (0.5, 0, 0), so the holes' masses may differ from these.", "The gap of these bands, 0.87 eV, is well under HSE06's, 2.34, but HSE06 can overstate the gaps of such compounds, so either may be the nearer.", "The remaining notes are on the crystal's structure and ground state.", "The crystal's structure is within 0.1 Å of space group P2_1/m.", "The crystal's relaxation began in space group P2_1/m with 40 atoms in the primitive cell, and didn't keep that symmetry.", "The magnetic order is undecided, since the lowest states are too close to rank with confidence."], "on_the_method": {"known_error": "We have no test on magnets or on bands as narrow as its electrons' and holes', whose masses depend strongly on the functional and the U, and whose real carriers often hop as small polarons."}}, "run_times": {"this_property": ["r²SCAN+U single point with band energies, 6 runs (40 atoms, 80 k-points, spin-polarised): from 38 s (bands at 1 k-point) to 7.5 min (bands at 320 k-points) on 16 vCPUs (AMD EPYC), summing to 22 min.", "BoltzTraP2, band interpolation and Boltzmann transport (40 atoms, 9 bands, 270 irreducible k-points): 6 s on 4 vCPUs (AMD EPYC).", "Together these used 5.9 vCPU-hours."]}}